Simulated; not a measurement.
{"property": "capture of carriers at a defect's level", "host": "β-Ga₂O₃", "formula": "Ga2O3", "space_group": "C2/m", "defect": "Hg on a site of Ga", "symbol": "Hg_Ga", "level": "(+1/0)", "lies_on": "site 2 of Ga's 2 kinds (6 O at a mean 2.00 Å in the crystal)", "series": ["Capture at the levels of Hg_Ga in β-Ga₂O₃", "Capture at the (+1/0) level of Hg_Ga in β-Ga₂O₃, alone and with a neighbouring defect", "Capture at the (+1/0) level of defects on a site of Ga in β-Ga₂O₃", "Capture at the (+1/0) level of Hg on a cation's site, in several hosts"], "method": "Every value is calculated by DFT, and not measured, in our plane-wave PAW DFT code. Each is under its method's name: the screened hybrid HSE06; DD-r²SCAN, which is r²SCAN with a share of 1/ε∞ = 0.265 of unscreened exact exchange; the middle-range hybrid HISS; or plain r²SCAN, whose gap is too narrow. The cell has 170 sites, on r²SCAN's lattice, with one mean-value k-point and smooth cutoffs centred on 510 eV (HSE06 and HISS) and 540 eV (DD-r²SCAN and r²SCAN). Each charge's start came from a search of many sites, shapes and spins in r²SCAN and HSE06. HSE06 relaxed those starts. To find two states that a downhill path joins, one charge's structure is then given the other charge and relaxed. Each method relaxed both states at those spins, and followed each along the line through the minima, with closed shells kept unpolarised. Lower electronic states were searched for at both minima's structures, and not at the other points. The points take a looser SCF tolerance than the default, which moved a test's energy by under 0.2 meV. Where the carrier leaves its orbital on the defect, the difference of the two curves is extended as a straight line. Levels have Kumagai and Oba's correction (Phys. Rev. B 89, 195205), and count from that method's own band edges. The ions beyond the cell are added, as a second vibration that a point charge displaces, to the relaxation energies, Huang–Rhys factors, light, barriers and cross-sections. Cross-sections follow Alkauskas, Yan and Van de Walle (Phys. Rev. B 90, 075202), on each method's anharmonic curves. All take HSE06's electron–phonon coupling with the bands within 26 meV of the edge, uncorrected for the cell's charge, and a point charge's Sommerfeld factor at HSE06's harmonic mean mass. That analysis is by our own code. There is no spin–orbit coupling, dispersion term, vibrational entropy or narrowing of the gap by vibrations.", "lab_check": {"result": "This kind missed most of the marks that were set before it was compared with measurements. Only its levels passed. The figures are HSE06's, mostly for Si, Ge and GaN, and no gate oxide or silicon nitride was checked.", "levels": "Passed in HSE06 and DD-r²SCAN, and missed in the other two. 55 of 57 were found, and missed by 0.13 eV on average (10% of the gap), and by up to 0.67. DD-r²SCAN's missed by 0.13, HISS's by 0.18 and r²SCAN's by 0.28. Differences within a host missed by 0.14 eV, which is 90% of their mean size, though those over 0.2 eV had the right sign in 93% of pairs. The only three in oxides (Ga₂O₃ and ZnO) were all about 0.4 eV too shallow (34 to 71% of their depth). HSE06's gaps of GaN and AlN are 8% too narrow, and the other hybrids' 5 to 16% too wide. Oxides' gaps may be further off.", "relaxation_energies": "Missed. 20 were too large by 0.17 eV on average (53% of the measured mean), as an offset and not a factor, and the other hybrids' were larger still. In GaN about 0.07 eV of that comes from how the measured ones are defined. Changes within a host were good to 28%, and those over 0.1 eV had the right sign in 96% of pairs. Ten phonon energies were 37% too low, largely as they leave out the ions beyond the cell.", "light": "Missed. All 16 energies were too low, by 0.45 eV on average (17%; DD-r²SCAN's missed by 12% and HISS's by 11%) and by up to 1.3 in ZnO, though changes over 0.2 eV within a host all had the right sign. Ten widths in GaN were within 11% on average, but their order was unreliable.", "cross_sections": "Missed badly. 30 of 44 got a value. The 16 that release under three times their relaxation energy were off by a median factor of 10, and by up to 10⁵. The other 14 were off by a median factor of about 6,000, and by up to 10¹⁰ or more, nearly all too low, as were all 7 at attractive centres.", "barriers": "Missed. The cross-sections' own had a value for only 11, which missed by 0.02 eV on average, or as much as their size. Of the 16 classical barriers on the curves, 8 were under 0.1 eV, and the rest were 0.12 to 2.3 eV. So a high barrier or a small cross-section here doesn't show that the real capture is slow."}, "known_error": "A random sample, of 69 levels of 25 defects, was repeated in HSE06 in a cell about twice as large, at one k-point. In gaps over 2 eV the levels moved by 0.3% of the gap on average, the relaxation energies by 1.5% of their mean and the barriers by 5% of theirs. In narrower gaps those were 1.3%, 7% and 27%, the last mostly in a few cases. Cross-sections typically moved under twofold, but at worst by over 10⁵ (in Ge). By the later, fuller set of those repeats, about one in nine distances between the minima, and one in seven Huang–Rhys factors, moved by 10% or more. Searching 26 crossings in all coordinates changed their barriers by about 20% of their mean, and lowered 5 by over 0.1 eV. In a small cell, VASP's HSE06 repeated 172 sums of the two relaxation energies to 0.3% of their mean in the wider gaps, and to 0.5% in the narrower. In one more it ended in another electronic state, and was 55% higher. A barrier that rests on an extended curve is rough. Searching 47 defects again, with three times the random moves, found a state that was over 0.1 eV lower at 5 of their 154 stable charges (3%), all in oxides.", "definitions": "Q is the mass-weighted distance along the straight line from the higher charge's minimum (x = 0) to the lower's (x = 1). A charge's relaxation energy is its energy at the other's structure above its own minimum. Its phonon energy is from the cell's curvature along Q about that minimum, and its Huang–Rhys factor counts the phonons in its relaxation. A barrier on the curves is the least classical energy at which the two states meet, with the carrier at its band's edge. Tunnelling or a crossing off the line can make a real activation energy far lower, and a repulsive centre's field adds to it. Marcus's is (released − λ)²/4λ, for the mean relaxation energy λ, where the two are within twofold. A capture is inverted if it releases more than the final charge's relaxation energy. Light's energies are vertical ones, between the level and that band's edge. They're given where they lie in the gap and both charges keep the carrier on the defect, and don't show that it glows. A width is at half height, for a Gaussian. It takes one vibration along the line for all those in the cell, and so is narrower than they would give wherever soft and stiff ones both take part. A cross-section is for direct capture by many phonons alone, into one final structure, and is the coefficient over √(3kT/m), with the density-of-states mass. It leaves out capture through excited or hydrogen-like states, other vibrations, Auger capture and light, so a real one can be far larger. The carrier is taken to be in its band, though many oxides trap holes by themselves. A host's atom between the sites, with an empty site beside it, has sometimes just swung aside by about 1 Å, with its bonds whole. A small v is a vacancy.", "notes_with_values_in_HSE06_unless_they_name_another_method": ["In this host HSE06 traps a hole with no defect, about 0.24 eV from its band's edge. So a defect binds one only by as much as its level is deeper than that."], "band_gap_eV": {"HSE06": 4.21, "DD-r²SCAN": 5.54, "HISS": 5.39, "r²SCAN": 3.02}, "level_above_valence_band_eV": {"HSE06": 1.13, "DD-r²SCAN": 1.72, "HISS": 1.54, "r²SCAN": 0.52}, "distance_between_the_minima_u½Å": {"HSE06": 2.04, "DD-r²SCAN": 2.06, "HISS": 2.13, "r²SCAN": 1.93}, "longest_move_of_an_atom_Å": {"HSE06": 0.19, "DD-r²SCAN": 0.19, "HISS": 0.2, "r²SCAN": 0.16}, "part_of_each_relaxation_energy_from_ions_beyond_the_cell_eV": 0.3, "states": [{"charge": 1, "net_spin_μB": 2, "structure_in_HSE06": "One Hg lies on a 6-fold site of Ga, with 6 O at 2.08 to 2.19 Å.", "relaxation_is_a_rough_one_from_an_extended_curve_in": "r²SCAN", "relaxation_energy_eV": {"HSE06": 0.8, "DD-r²SCAN": 0.86, "HISS": 0.9, "r²SCAN": 0.66}, "phonon_energy_meV": {"HSE06": 34, "DD-r²SCAN": 35, "HISS": 35, "r²SCAN": 30}, "Huang_Rhys_factor": {"HSE06": 19.0, "DD-r²SCAN": 20.0, "HISS": 21.0, "r²SCAN": 16.0}}, {"charge": 0, "net_spin_μB": 1, "structure_in_HSE06": "One Hg lies on a 6-fold site of Ga, with 6 O at 2.09 to 2.39 Å.", "relaxation_energy_eV": {"HSE06": 0.86, "DD-r²SCAN": 0.9, "HISS": 0.96, "r²SCAN": 0.73}, "phonon_energy_meV": {"HSE06": 33, "DD-r²SCAN": 35, "HISS": 35, "r²SCAN": 31}, "Huang_Rhys_factor": {"HSE06": 20.0, "DD-r²SCAN": 21.0, "HISS": 23.0, "r²SCAN": 18.0}}], "electron_capture": {"reaction": "Hg_Ga(+1) + e⁻ → Hg_Ga(0)", "centre": "attractive", "energy_released_eV": {"HSE06": 3.08, "DD-r²SCAN": 3.82, "HISS": 3.86, "r²SCAN": 2.5}, "barrier_rests_on_an_extended_curve_in": "HSE06, DD-r²SCAN, HISS and r²SCAN", "barrier_on_the_curves_eV": {"DD-r²SCAN": "over 2.5", "HISS": "over 2.5"}, "Marcus's_barrier_eV": {"HSE06": 1.53, "DD-r²SCAN": 2.45, "HISS": 2.3, "r²SCAN": 1.17}, "emitted_light_eV": {"HSE06": 2.22, "DD-r²SCAN": 2.92, "HISS": 2.9, "r²SCAN": 1.76}, "its_width_at_0_K_eV": {"HSE06": 0.46, "DD-r²SCAN": 0.47, "HISS": 0.48, "r²SCAN": 0.45}, "absorbed_light_that_frees_the_carrier_eV": {"HSE06": 3.88, "DD-r²SCAN": 4.68, "HISS": 4.76}, "doubts_on_the_cross_section": "In HSE06 the capture releases over three times its relaxation energy, where one vibration gives far too little, and other routes usually take over. An attractive centre often captures much faster through its hydrogen-like states.", "direct_multiphonon_cross_section_at_300_K_cm²": {"HSE06": "under 1e-24", "DD-r²SCAN": "under 1e-24", "HISS": "under 1e-24", "r²SCAN": 9.4e-23}, "in_HSE06": {"coupling_eV_per_u½Å": 0.035, "coupling_taken_at": "Hg_Ga(0)", "Sommerfeld_factor_at_300_K": 7.7}}, "hole_capture": {"reaction": "Hg_Ga(0) + h⁺ → Hg_Ga(+1)", "centre": "neutral", "energy_released_eV": {"HSE06": 1.13, "DD-r²SCAN": 1.72, "HISS": 1.54, "r²SCAN": 0.52}, "barrier_rests_on_an_extended_curve_in": "r²SCAN", "barrier_on_the_curves_eV": {"HSE06": 0.04, "r²SCAN": 0.01}, "Marcus's_barrier_eV": {"HSE06": 0.03, "DD-r²SCAN": 0.2, "HISS": 0.1, "r²SCAN": 0.01}, "emitted_light_eV": {"HSE06": 0.33, "DD-r²SCAN": 0.86, "HISS": 0.63}, "its_width_at_0_K_eV": {"DD-r²SCAN": 0.47, "HISS": 0.48}, "absorbed_light_that_frees_the_carrier_eV": {"HSE06": 1.98, "DD-r²SCAN": 2.63, "HISS": 2.49, "r²SCAN": 1.26}, "doubts_on_the_cross_section": "With the coupling at Hg_Ga(0) instead, HSE06 gives 1.7e-16 cm².", "direct_multiphonon_cross_section_at_300_K_cm²": {"HSE06": 2.2e-15, "DD-r²SCAN": 2.1e-17, "HISS": 2.9e-16, "r²SCAN": 3.8e-15}, "its_range_among_the_hybrids_in_decades": 2.0, "in_HSE06": {"coupling_eV_per_u½Å": 0.016, "coupling_taken_at": "Hg_Ga(+1)", "Sommerfeld_factor_at_300_K": 1.0, "coefficient_at_300_K_cm³_per_s": 1.4e-08, "cross_section_cm²": {"150 K": 2.6e-15, "450 K": 2.1e-15}, "its_activation_energy_near_300_K_eV": 0.0}}, "agreement_between_methods": {"the_level_lies": {"in the gap's lower half": "HSE06, DD-r²SCAN, HISS and r²SCAN"}, "the_lower_barrier_on_the_curves_is": {"the hole's": "HSE06, DD-r²SCAN, HISS and r²SCAN"}, "the_electron's_capture_is": {"inverted": "HSE06, DD-r²SCAN, HISS and r²SCAN"}, "the_hole's_capture_is": {"inverted": "HSE06, DD-r²SCAN and HISS", "not inverted": "r²SCAN"}, "range_of_λ_among_the_hybrids_as_percent_of_its_mean": 11}, "atoms_in_HSE06": {"orbital_that_takes_the_carrier": "By Löwdin's projections at x = 0.5 and one k-point, which can make like atoms differ, it has 32% on O3 (mostly p), 18% on O5 (mostly p), 17% on Hg1 (mostly d), 9% on O4 (mostly p) and 6% on O6 (mostly p), and 1% on the half of the atoms that is furthest from the defect.", "bonds_and_near_distances_that_change_most_Å_from_+1_to_0": ["O5–Hg1 2.193 → 2.395", "O3–O4 3.36 → 3.54", "O1–O3 3.10 → 3.28", "O3–Hg1 2.137 → 2.267", "O2–O3 3.01 → 3.11", "Ga1–O3 1.972 → 1.880", "Ga2–O5 2.079 → 2.002", "Ga3–O5 2.031 → 1.958", "Ga4–O3 1.861 → 1.803"], "columns": "atom | place at x = 0, in Å from the defect's middle | move to x = 1, in Å | moments at x = 0 and 1, in μB | Bader charges likewise", "nearest_atoms": ["Hg1 | 0.00 0.00 0.00 | 0.00 0.01 -0.06 | 0.43 0.27 | 1.47 1.35", "O1 | -2.04 0.00 -0.42 | -0.02 0.00 0.01 | 0.16 0.13 | -1.19 -1.22", "O2 | 2.01 0.00 0.70 | -0.01 -0.01 0.01 | 0.25 0.20 | -1.15 -1.19", "O3 | 0.44 1.68 -1.25 | 0.08 0.15 -0.07 | 0.30 -0.01 | -1.10 -1.30", "O4 | 0.45 -1.68 -1.25 | -0.01 -0.03 0.01 | 0.30 0.22 | -1.10 -1.16", "O5 | -0.13 -1.64 1.45 | 0.01 -0.13 0.08 | 0.18 -0.01 | -1.20 -1.32", "O6 | -0.13 1.64 1.45 | 0.01 0.01 -0.01 | 0.18 0.14 | -1.20 -1.23", "Ga1 | 0.01 3.13 0.01 | 0.03 -0.01 -0.06 | 0.00 0.00 | 2.05 2.05", "Ga2 | 0.02 -3.13 0.01 | -0.01 0.02 0.04 | 0.00 0.00 | 2.06 2.06", "Ga3 | 1.79 -1.56 2.13 | -0.05 -0.01 0.01 | 0.00 0.00 | 2.05 2.05", "Ga4 | -0.11 1.54 -3.02 | 0.02 0.04 0.03 | 0.01 0.00 | 1.98 1.97", "O7 | 2.79 3.04 -2.41 | 0.06 0.01 -0.02 | 0.01 0.00 | -1.33 -1.33"]}, "curves_in_HSE06": {"columns": "x | Q in u½Å | the cell's energy in eV above its own minimum, of Hg_Ga(+1) | of Hg_Ga(0). Brackets mark a point that the curve leaves out, as one charge's electrons are changing their state there or before it, and a dash one that wasn't obtained.", "points": ["-1.90 | -3.86 | 2.644 | –", "-1.45 | -2.96 | 1.432 | –", "-0.99 | -2.02 | 0.625 | –", "-0.51 | -1.04 | 0.155 | (1.053)", "0.00 | 0.00 | 0.000 | 0.558", "0.25 | 0.51 | 0.034 | 0.319", "0.50 | 1.02 | 0.133 | 0.141", "0.75 | 1.53 | 0.292 | 0.035", "1.00 | 2.04 | 0.506 | 0.000", "1.50 | 3.06 | 1.070 | 0.135", "2.06 | 4.19 | (1.759) | 0.591", "2.64 | 5.38 | – | 1.389", "3.27 | 6.66 | – | 2.585"]}, "host_crystal": {"primitive_cell_Å": ["0.0000 3.0398 0.0000", "-1.3888 0.0000 5.6410", "6.1283 -1.5199 0.0022"], "supercell_matrix": [[-2, -2, -1], [-4, 1, 0], [1, -1, -2]], "nearest_image_Å": 12.6, "means_over_directions_in_r²SCAN": {"optical_permittivity": 3.78, "static_permittivity": 11.0, "mean_longitudinal_optical_phonon_meV": 80}, "masses_of_one_band_and_valley_in_HSE06": {"electron": {"density_of_states": 0.27, "harmonic_mean": 0.27}, "hole": {"density_of_states": 3.7, "harmonic_mean": 3.6}}}, "run_times": ["HSE06 relaxation and search for lower electronic states in our DFT code, 3 runs (170 atoms): 23 to 26 s each on one H100.", "HSE06 in our DFT code: both charges' relaxations, the points of both curves, and the searches for lower electronic states (170 atoms): 223 s on one H100.", "HSE06 relaxation of the perfect supercell, and band edges in the primitive cell, in our DFT code (170 atoms): 19 s on one H200.", "HSE06 electron–phonon couplings with the band edges in our DFT code (170 atoms): 216 s on one H100.", "DD-r²SCAN in our DFT code: both charges' relaxations, the points of both curves, and the searches for lower electronic states (170 atoms): 301 s on one H100.", "DD-r²SCAN relaxation of the perfect supercell, and band edges in the primitive cell, in our DFT code (170 atoms): 17 s on one H200.", "HISS in our DFT code: both charges' relaxations, the points of both curves, and the searches for lower electronic states (170 atoms): 296 s on one H100.", "HISS relaxation of the perfect supercell, and band edges in the primitive cell, in our DFT code (170 atoms): 51 s on one H200.", "r²SCAN in our DFT code: both charges' relaxations, the points of both curves, and the searches for lower electronic states (170 atoms): 1,526 s on 32 vCPUs (AMD EPYC 9755).", "r²SCAN relaxation of the perfect supercell, and band edges in the primitive cell, in our DFT code (170 atoms): 20 s on 32 vCPUs (AMD EPYC)."]}